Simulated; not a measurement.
{"formula": "Hg2SnSiP4", "space_group": "I-4", "property": "Seebeck coefficient against doping and temperature", "of": {"carriers": "electrons"}, "method": {"name": "Boltzmann equation at a constant relaxation time, on HSE06's bands with spin–orbit coupling, as our own script fitted them to its levels and r²SCAN's", "program": "The DFT code and BoltzTraP2 26.3.1", "known_error": "In our tests on 16 doped crystals with gaps under 1 eV in r²SCAN, it missed 66 measured coefficients by 20 μV/K in the median, and nine in ten by under 70."}, "notes": ["BoltzTraP2 interpolated the bands from 322 k-points that symmetry leaves distinct, and misses further points near the edges by about 2 meV.", "Each mass is that of one parabolic band with as many electrons and the same conductivity or Seebeck coefficient.", "The values without an axis are for grains of all orientations side by side.", "While one sign of carrier conducts, the coefficient depends on how the relaxation time changes with energy, and not on its length. The second set of values has scattering in proportion to the density of states, which in doped crystals missed measurements by more, nearly always falling short, and sometimes had the wrong sign.", "Doping only moves the Fermi level in the static crystal's bands, which is crude at 10²¹ per cm³. Phonon drag and polarons are left out, and whether the crystal can be so doped or so heated isn't calculated."], "caution": "Some of these results are doubtful; see the notes after them.", "structure": {"cell": {"a": 5.782, "c": 11.119}, "sites": [["Hg", "2a", 0, 0, 0], ["Hg", "2c", 0, 0.5, 0.25], ["Sn", "2b", 0, 0, 0.5], ["Si", "2d", 0, 0.5, 0.75], ["P", "8g", 0.225, 0.2711, 0.6338]], "relaxed_in": "r²SCAN", "starting_structure": "a calculated one from the Open Quantum Materials Database"}, "values": {"net_doping_per_cm3": [1e+18, 1e+19, 1e+20, 1e+21], "seebeck_coefficient_microvolt_per_K": {"300 K": [-190, -62, -47, null], "600 K": [-283, -123, -89, null], "900 K": [-360, -193, -130, null]}, "seebeck_coefficient_with_scattering_by_density_of_states_microvolt_per_K": {"300 K": [-140, -27, 17, null], "600 K": [-219, -60, 33, null], "900 K": [-273, -96, 23, null]}, "seebeck_coefficient_by_axis_microvolt_per_K": {"a": {"300 K": [-191, -62, -47, null], "600 K": [-283, -124, -91, null], "900 K": [-362, -194, -133, null]}, "c": {"300 K": [-189, -61, -45, null], "600 K": [-281, -122, -84, null], "900 K": [-357, -189, -122, null]}}, "conductivity_over_relaxation_time_1e18_per_ohm_m_s": {"300 K": [0.29, 2.4, 14, null], "600 K": [0.26, 2.2, 14, null], "900 K": [0.22, 2.0, 13, null]}, "conductivity_over_relaxation_time_by_axis_1e18_per_ohm_m_s": {"a": {"300 K": [0.29, 2.4, 15, null], "600 K": [0.26, 2.3, 14, null], "900 K": [0.23, 2.0, 13, null]}, "c": {"300 K": [0.28, 2.3, 14, null], "600 K": [0.25, 2.1, 13, null], "900 K": [0.21, 1.9, 12, null]}}, "undoped_seebeck_coefficient_microvolt_per_K": {"900 K": -428}, "undoped_seebeck_coefficient_with_scattering_by_density_of_states_microvolt_per_K": {"900 K": -622}, "undoped_seebeck_coefficient_by_axis_microvolt_per_K": {"a": {"900 K": -444}, "c": {"900 K": -394}}, "undoped_conductivity_over_relaxation_time_1e18_per_ohm_m_s": {"900 K": 0.0042}, "undoped_conductivity_over_relaxation_time_by_axis_1e18_per_ohm_m_s": {"a": {"900 K": 0.0043}, "c": {"900 K": 0.0042}}, "undoped_carriers_of_each_sign_per_cm3": {"900 K": 1.6e+16}, "fermi_level_above_the_conduction_band_bottom_eV": {"300 K": [0.02, 0.17, 0.46, null], "600 K": [-0.03, 0.15, 0.44, null], "900 K": [-0.11, 0.1, 0.4, null]}, "conductivity_mass_in_electron_masses": {"300 K": [0.097, 0.12, 0.2, null], "600 K": [0.11, 0.13, 0.2, null], "900 K": [0.13, 0.14, 0.22, null]}, "seebeck_mass_in_electron_masses": {"300 K": [0.088, 0.098, 0.34, null], "600 K": [0.095, 0.11, 0.34, null], "900 K": [0.12, 0.14, 0.36, null]}, "highest_power_factor_over_relaxation_time_1e10_W_per_m_K2_s": {"300 K": 3.5, "600 K": 14, "900 K": 30}, "doping_at_that_power_factor_per_cm3": {"300 K": 1e+20, "600 K": 2e+20, "900 K": 2e+20}, "seebeck_coefficient_at_that_power_factor_microvolt_per_K": {"300 K": -45, "600 K": -84, "900 K": -118}, "with_a_coefficient_of_at_least_100_microvolt_per_K": {"highest_power_factor_over_relaxation_time_1e10_W_per_m_K2_s": {"300 K": 1.1, "600 K": 3.7}, "doping_at_that_power_factor_per_cm3": {"300 K": 2e+18, "600 K": 2e+19}, "seebeck_coefficient_at_that_power_factor_microvolt_per_K": {"300 K": -137, "600 K": -100}}, "gap_of_these_bands_eV": 1.17}, "ground_state": {"method": "r²SCAN", "program": "dft", "energy_above_hull_meV_per_atom": 16, "magnetic_order": "none"}, "notes_on_the_results": {"notes": ["The bands are r²SCAN's, corrected by a fit to HSE06's own levels at 49 k-points. Near the edges the fit misses a point that is left out of it by about 3 meV, on average.", "The bands have a gap of 1.17 eV, against a gap of 0.77 eV in r²SCAN with spin–orbit coupling.", "Within 0.3 eV of their bottom, the conduction bands have minima at Γ (one valley).", "The undoped values hang on the gap, and the coefficient above all on the assumption that electrons and holes have the same relaxation time. At 900 K they hold only for a perfect crystal, since a real one's defects can outnumber so few carriers. At 300 and 600 K the gap is too wide for the sums to give them.", "A null Seebeck coefficient at one doping is where the Fermi level would lie over 0.5 eV beyond the gap, which wasn't calculated.", "The highest power factor is sought among the dopings of 10¹⁷ to 10²¹ per cm³ that give the coefficient the carriers' own sign, and leave the Fermi level within 0.5 eV of the gap. At 300, 600 and 900 K it is still rising at one of those limits. At 300 and 600 K its coefficient is under 100 μV/K in size, so the carriers' own conduction of heat would leave a poor thermoelectric.", "The remaining notes are on the crystal's structure and ground state.", "Without spin–orbit coupling, a narrow gap in r²SCAN of a compound of Sb, Te, Hg or Tl can be too wide as well as too narrow."]}, "run_times": {"this_property": ["r²SCAN+SOC single point with band energies, 6 runs (8 atoms, 5×5×5 k-mesh): from 10 s (bands at 6 k-points) to 28 s (bands at 122 k-points) on 16 vCPUs (AMD EPYC), summing to 1.7 min.", "Gaussian-process model of a hybrid's correction to the bands, 3 runs: 2 to 3 s each on 4 vCPUs, summing to 8 s.", "HSE06+SOC single point with band energies, 2 runs (8 atoms, 3×3×3 k-mesh, light settings): 95 s (bands at 19 k-points) and 1.7 min (bands at 24 k-points) on 16 vCPUs (AMD EPYC).", "BoltzTraP2, band interpolation and Boltzmann transport (8 atoms, 12 bands, 322 irreducible k-points): 16 s on 4 vCPUs (AMD EPYC).", "BoltzTraP2, band interpolation and search for valleys (8 atoms, 12 bands, 322 irreducible k-points): 13 s on 4 vCPUs (AMD EPYC).", "Together these used 82 vCPU-minutes."]}}